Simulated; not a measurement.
{"step": "Mo((CH3)3CN)2(N(CH3)2)2* → Mo((CH3)3CN)(N(CH3)2)2* + (CH3)3CN*", "covered_by": "(CH3)3CN*, 3 in the cell, or 1.8 a nm²", "face": "tetragonal MoSi₂(112)", "about": "Part of a network of reactions for the thermal atomic layer deposition of MoSi2 on itself. The slab was cut from the crystal at rev-vdW-DF2's lattice (a = 3.215, c = 7.867 Å), and is 8.3 Å thick, with its lowest 57% of atoms held and Si outermost. In rev-vdW-DF2 it had the lowest surface energy of 19 endings of 9 low-index faces that aren't polar, each in its smallest cell, at chemical potentials midway between those of the film's equilibria with its two neighbouring solids. In rev-vdW-DF2's tests of this slab with Cl, CO and an adatom, a finer k-mesh than the energies' moved an energy of adsorption by up to 0.02 eV (1.8%), a wider cell (where the site was the same) by 0.03 eV (2.3%), and more held layers by 0.09 eV (7.4%), where the percentages are of those energies' mean size. Its outer atoms shift off their symmetric places, in patterns that lie within 0.02 eV a cell of one another. The film is taken to be this form of the crystal, though it may grow in another, or be amorphous.", "method": "Plane-wave PAW DFT in our DFT code. rev-vdW-DF2 made the structures and vibrations, from starts that learned potentials proposed, and r²SCAN+rVV10, optB88-vdW and RPBE are single points on those structures. optB88-vdW is close kin to rev-vdW-DF2, so their agreement shows little. RPBE has no dispersion, so it binds large fragments too weakly, to the slab and to each other. A star marks what is adsorbed. Energies are electronic, with no zero-point energy unless they say so. PET-MAD ran with D3 dispersion. The slab is Mo32Si80, with its lowest 64 atoms held, in a cell of 1.65 nm² by 27.5 Å, with a dipole correction. Its k-mesh is 2×2 shifted for structures and 2×2 shifted for energies, which are extrapolated from a Gaussian smearing of 0.2 eV. Each energy had a search for lower electronic states. rev-vdW-DF2's also tested for a magnet, and the other methods have spin only where it found one. In a bond or a structure the slab's atoms are marked (s) and the layer's (l), and z is from the slab's highest atom under the layer alone. Atoms count as bonded within 1.22 times the sum of their covalent radii plus 0.1 Å, and hollows of different stacking aren't told apart. Wavenumbers are with the slab held still, so by the reduced mass the stretch of a bond to one of its atoms is too low, by up to about half where that atom is much the lighter. The layer is held still too, so the stretch of a heavy atom's bond to one of its light atoms can be several times too low. The layer's copies are spectators, and whatever the equation names is added to them. Every structure has that same count, which stay whole on the slab but are arranged anew, and its energy is taken against the layer alone, as its own search arranged it, which needn't be the lowest way. What is added can squeeze the spectators into the rest of a small cell, which can cost more than on a wide face at this coverage. Only a metal atom that is added, bare or in a complex, may bond to spectators, and not if one of its ligands is their like. Any other bond to one counts as another species, and so as another step. Whether such a layer would form, or last at a process's temperature, isn't tested here. Each reactant and product is at its lowest found, in a cell of its own with the whole layer. But Mo((CH3)3CN)2(N(CH3)2)2* was sought by landing the free molecule, so a lower form may lie behind a barrier. A path may pass through such a form, and the values still count from the given one.", "the_layer_alone_in_rev-vdW-DF2": {"copies_by_their_bonds": {"N to 1 Mo and 2 Si": 3}}, "search": "The learned potential PET-MAD began 18 scans and 40 guesses with the bonds half made, tried tops in 64 further arrangements of the spectators, and refined the lowest. Another search began from a low pose of Mo((CH3)3CN)2(N(CH3)2)2* that DFT had relaxed, and DFT also tried pulling that apart. DFT tried only the lowest few paths, and a lower one may exist. Moves between sites, of the spectators too, are taken to be faster than the step.", "known_errors": ["Against 15 barriers of small molecules on Ru, Rh, Ir and NiAl, derived from measurements (three are those of functionals that match molecular beams, one of them RPBE), the mean absolute error was 0.41 eV (46% of the mean size) in rev-vdW-DF2, 0.50 (55%) in r²SCAN+rVV10, 0.35 (39%) in optB88-vdW and 0.16 (18%) in RPBE. On average rev-vdW-DF2 put the 7 from the gas 0.56 eV (77%) too low, the 5 splittings on the surface 0.29 eV (31%) too low and the 3 recombinations 0.28 eV (22%) too high. In rev-vdW-DF2, 29 differences between them of over 0.2 eV (0.87 on average) were 58% off, and 86% had the right sign. So rev-vdW-DF2 missed our pass mark (0.2 eV and 25%, with differences under 50% off and 85% right in sign). RPBE met it. Trends between faces are barely tested. No measured case had a halogen, a precursor or a large ligand, or was on Mo or a silicide.", "In all 26 whole reactions that were checked against tabulated enthalpies (of metal halides, carbonyls and RuO₄), all four methods put the way from the gaseous precursor to the film too far uphill, by a mean 1.6 to 1.9 eV a molecule (47% to 57% of the mean size). Their spread doesn't show this error, and how it's shared among the steps is unknown.", "That check is of clean faces. Among spectators only two values were checked, water's binding among O on Ru and CO's barrier to burning among O on Rh (with 0.44 of a layer, against the measured 0.5), and the mean absolute error was 0.18 eV (20% of the mean size) in rev-vdW-DF2, 0.33 (37%) in r²SCAN+rVV10, 0.18 (21%) in optB88-vdW and 0.27 (30%) in RPBE. These are too few for a pass.", "A lower arrangement may exist. A fragment that is no step's reactant has seldom had such a start.", "Of 161 random states and tops on covered faces, a search twice as long from another seed found one lower by over 0.1 eV for 29 (18%), by 1.12 eV at most, and only a higher one for 25. It found one for 1 of the 2 that had none.", "In 14 random cases with no spin in the narrower cells, VASP's r²SCAN+rVV10 gave the saddles' heights over their two ends within 0.008 eV of this program's on average (1.0% of their mean size), and 0.04 eV at worst."], "outcome": "The top is a saddle that was converged on DFT's forces, with a negative curvature along its mode. DFT relaxations from its two sides gave the structures before and after it. Those could stop at 0.05 eV/Å, so either may be a shelf and no true minimum.", "top_above_the_reactants_eV": {"covered": {"r²SCAN+rVV10": 3.06, "optB88-vdW": 2.59, "RPBE": 2.81}}, "top_above_the_free_molecule_eV": {"covered": {"r²SCAN+rVV10": 0.9, "optB88-vdW": 0.76, "RPBE": 5.52, "signs": "agree"}}, "entrance": "PET-MAD pressed the molecule through the layer onto the slab and lifted it off in several ways, and DFT relaxed only the highest point of the lowest one or two, with the height of its centre held and springs that keep its bonds from stretching far, which can raise it. A point whose layer then moved by over 0.8 Å is passed over, so the easiest way in may be lower. It lay 5.5 Å from the slab, and at -0.16 eV against the free molecule in rev-vdW-DF2. So no clear barrier over the gas was seen, but the potential may hide one further in.", "rates": {"about": "By transition-state theory, at kT/h over the highest in free energy of the top and the two sides, with no tunnelling, diffusion or count of equivalent paths. Where two fragments meet, a constant is per site, and is to be multiplied by both coverages. The adsorbate's atoms vibrate harmonically on a rigid slab, with imaginary modes and those under 50 cm⁻¹ raised to that, which understates the entropy of what is loosely bound. They leave out the layer's own vibrations and the entropy of its arrangements. The products apart have no energy here, so no rise to them is counted.", "°C": [200, 300, 400], "forward": {"rev-vdW-DF2_zero_point_change_to_the_top_eV": -0.03, "rev-vdW-DF2_prefactor_over_the_top_at_300_°C_per_s": "6.3e+12", "log10_rate_constant_per_s": {"rev-vdW-DF2": [-15.3, -10.4, -7.0], "r²SCAN+rVV10": [-19.5, -13.8, -9.9], "optB88-vdW": [-14.5, -9.7, -6.4], "RPBE": [-16.9, -11.7, -8.0], "range": [5.0, 4.1, 3.5], "range_without_RPBE": [5.0, 4.1, 3.5]}}, "from_the_gas": {"about": "Of an ideal gas that is trapped at every collision, and then either leaves or takes this step, on 15 sites a nm². It assumes a free way to where the path begins, which may be a ready hole in the layer, so the real chance may be orders of magnitude lower.", "collisions_per_site_and_s_at_10_Pa": [4500.0, 4100.0, 3700.0], "log10_chance_per_collision_if_the_way_in_is_free": {"rev-vdW-DF2": [-26.9, -24.4, -22.7], "r²SCAN+rVV10": [-24.0, -22.0, -20.6], "optB88-vdW": [-22.5, -20.8, -19.5], "RPBE": [-73.2, -62.6, -55.2], "range": [50.7, 41.8, 35.7], "range_without_RPBE": [4.4, 3.6, 3.2]}}}, "in_rev-vdW-DF2": {"apart": {"Mo((CH3)3CN)2(N(CH3)2)2*": "Mo to 4 Si; N to 1 Si (×3)"}, "along_the_path": {"before": {"eV_against_the_top_on_the_structures_mesh": -1.82, "parting_Mo1–N15_Å": 2.01, "bonded": "Mo to 1 Mo and 2 Si; N to 1 Si (×2)"}, "top": {"eV_against_the_top_on_the_structures_mesh": 0.0, "parting_Mo1–N15_Å": 2.84, "bonded": "Mo to 1 Mo and 1 Si; N to 2 Si; N to 1 Si"}, "after": {"eV_against_the_top_on_the_structures_mesh": -0.77, "parting_Mo1–N15_Å": 3.83, "bonded": "Mo to 1 Mo and 2 Si; N to 1 Mo and 2 Si; N to 1 Si"}}, "at_the_top": {"bonds_to_the_slab_Å": {"Mo1–Mo(s)": [3.1], "N15–Si(s)": [1.87, 1.9], "N43–Si(s)": [1.89]}, "own_bonds_Å": {"C2–C6": 1.51, "C6–C7": 1.54, "C6–C11": 1.55, "C6–N15": 1.54, "C16–C20": 1.53, "C20–C21": 1.53, "C20–C25": 1.54, "Mo1–N29": 1.74, "C20–N29": 1.45, "Mo1–N34": 1.98, "C30–N34": 1.45, "N34–C35": 1.44, "Mo1–N43": 2.26, "C39–N43": 1.49, "N43–C44": 1.47}, "bader_charge_e": -1.45, "bader_charges_e": {"Mo1": 1.52, "C2": 0.02, "C6": 0.3, "C7": 0.03, "C11": -0.0, "N15": -1.64, "C16": 0.03, "C20": 0.38, "C21": 0.02, "C25": 0.03, "N29": -1.0, "C30": 0.35, "N34": -1.06, "C35": 0.33, "C39": 0.28, "N43": -1.3, "C44": 0.32}, "work_function_eV": {"the_layer_alone": 3.58, "with_it": 3.07}, "wavenumbers_cm-1": "49i 63 74 80 93 105 117 129 136 138 157 162 176 185 195 202 207 221 223 245 250 255 275 284 291 294 296 317 323 329 338 344 350 363 373 377 386 415 419 441 472 479 504 520 522 535 549 561 565 734 793 825 896 900 903 910 931 938 957 959 1005 1008 1011 1013 1021 1039 1069 1079 1099 1109 1127 1141 1148 1175 1183 1185 1187 1195 1202 1212 1229 1335 1340 1341 1351 1368 1374 1375 1378 1388 1404 1408 1415 1418 1420 1422 1423 1426 1431 1432 1433 1436 1439 1441 1443 1447 1451 1455 1457 1464 1468 2842 2871 2898 2905 2935 2937 2940 2943 2946 2949 2952 2957 2962 2980 3005 3007 3008 3011 3014 3021 3022 3028 3035 3036 3038 3040 3040 3044 3080 3083", "to_the_nearest_spectators_Å": ["H13–H(l) 1.99", "H41–H(l) 2.18", "H46–C(l) 2.28"]}}, "notes": ["The clean face's top is no saddle.", "In RPBE the reactant lies above the free molecule at this structure, so barriers and rates from that state mean little there."], "doubts": ["Some of these results are doubtful; see the notes after them."], "notes_on_the_results": {"doubts": ["Mo((CH3)3CN)2(N(CH3)2)2*, with the layer, moves an atom of the slab by about 1.5 Å, so it doesn't simply lie on the face as that was cut."]}, "run_times": ["a search for a fragment's layers with the learned potential PET-MAD (224 atoms): 6,146 s on 16 vCPUs (AMD EPYC).", "anneals by molecular dynamics, and relaxations with a learned potential, and not DFT (154 atoms): 110 s on one shared H100.", "relaxations with a learned potential, and not DFT (154 atoms): 2 s on one shared H100.", "rev-vdW-DF2 relaxation of a slab in our DFT code, 5 runs (154 atoms): 217 to 516 s each on 16 vCPUs (AMD EPYC).", "rev-vdW-DF2 single point on a slab in our DFT code, with a search for lower electronic states, 3 runs (154 to 201 atoms): 44 to 781 s each on 16 vCPUs (AMD EPYC, Intel Xeon).", "a search for a fragment's poses with the learned potential PET-MAD (159 atoms): 3,012 s on 16 vCPUs (AMD EPYC).", "a search for a step's saddles with the learned potential PET-MAD, 3 runs (159 to 201 atoms): 4,918 to 7,384 s each on 16 vCPUs (Intel Xeon).", "a search for a fragment's poses among spectators with the learned potential PET-MAD (201 atoms): 3,572 s on 16 vCPUs (AMD EPYC).", "rev-vdW-DF2 search for a saddle and its ends in our DFT code, with the learned potential PET-MAD choosing the steps, 3 runs (201 atoms): 3,498 to 30,065 s each on 16 vCPUs (Intel Xeon).", "r²SCAN+rVV10 single point on a slab in our DFT code, with a search for lower electronic states, 2 runs (154 to 201 atoms): 162 to 371 s each on 16 vCPUs (AMD EPYC, Intel Xeon).", "optB88-vdW single point on a slab in our DFT code, with a search for lower electronic states, 2 runs (154 to 201 atoms): 56 to 71 s each on 16 vCPUs (AMD EPYC).", "RPBE single point on a slab in our DFT code, with a search for lower electronic states, 2 runs (154 to 201 atoms): 37 to 38 s each on 16 vCPUs (AMD EPYC).", "rev-vdW-DF2 force constants of an adsorbate by finite differences in our DFT code, 8 runs (201 atoms): 819 to 2,582 s each on 16 vCPUs (AMD EPYC, Intel Xeon)."]}